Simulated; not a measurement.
{"formula": "Zn2P2S6", "space_group": "C2/m", "property": "an insulator's band gap by Slater's half-occupation idea, a semilocal stand-in for GW", "method": {"name": "the DFT-1/2 method, starting from the crystal as relaxed in r²SCAN+rVV10", "program": "VASP 6.6.1; Quantum ESPRESSO 7.5 for the free atoms' tabulated potentials", "run_in": "PBEsol-1/2", "in_general": "Ferreira, Marques and Teles's method (2008) adds to PBEsol the change in an atom's potential on losing half an electron, cut off to give the widest gap. It is self-consistent, without spin–orbit coupling. Against Tran and Blaha's measured gaps (2017), ours average 0.3 eV too wide for 32 semiconductors (at worst 1.0), and too narrow for five wide-gap oxides (0.5), seven wide-gap halides (1.0), and copper(I) oxide and halides (0.9). Quantum ESPRESSO's atomic code gives that change in the potential, and VASP the levels. Our own scripts trim the change, add it to the PAW data, choose the shells and radii, and find the band edges.", "caveats": ["Its base functional and its rule for d shells were kept here partly because the alternatives overshot measured gaps further, and this crystal may have been among those compared."]}, "caution": "Some of these results are doubtful; see the notes after them.", "structure": {"cell": {"a": 5.946, "b": 10.297, "c": 6.758, "beta": 106.93}, "sites": [["Zn", "4g", 0, 0.1674, 0], ["P", "4i", 0.4434, 0, 0.8303], ["S", "4i", 0.2505, 0, 0.2462], ["S", "8j", 0.2474, 0.3345, 0.2474]], "relaxed_in": "r²SCAN+rVV10", "starting_structure": "a calculated one from the Materials Project"}, "values": {"band_gap_in_PBEsol-1/2_in_eV": 3.06, "excess_of_the_least_direct_gap_over_the_band_gap_in_PBEsol-1/2_in_eV": 0.21}, "notes_on_the_results": {"notes": ["Band gap in PBEsol-1/2, by VASP, on the structure that r²SCAN+rVV10 gave: 3.06 eV, indirect, from a point near k = (0.33, 0.99, −0.38) to Γ. The least direct gap is 3.26 eV, at a point near k = (0.32, 1, −0.17). Here k is in the reciprocal axes of the conventional cell.", "In plain PBEsol, the valence top's projection on the atoms' orbitals is 91% S p. Half an electron was taken from S 3p.", "The radius was scanned on a coarser k-mesh, where plain PBEsol gives a gap of 1.92 eV. With S 3p's potential cut off at 1.57, 1.83 and 2.14 Å, the gap is 2.93, 3.05 and 2.74 eV, so 1.77 Å was taken, at the peak of a curve through those.", "With the correction, Zn 3d holds 13% of the top on that mesh, short of the quarter from which a shell is corrected. Correcting it too would give 3.29 eV there, in place of 3.06. That threshold is only a convention, and a like crystal may fall on its other side.", "With the correction, the projection is 87% S p and 13% Zn d at the valence top, and 28% Zn s, 24% S s, 17% S p and 14% P s at the conduction bottom.", "Band gap in r²SCAN+rVV10 itself, by our DFT code in the ground state: 2.51 eV, indirect, from a point near k = (0.33, 1, −0.4) to Γ."]}, "run_times": {"this_calculation": ["VASP, PBEsol-1/2 ground state and band-edge search, with the coarser runs that choose the correction (10 atoms, 48 k-points): 2.5 min on 16 vCPUs (Intel Xeon)."]}}